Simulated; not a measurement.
{"series": "Co adatoms on TiN(111), with different endings", "what_changes": "the surface's ending", "about": "These values are gathered from the members' own records, and the series may have further members that aren't given here. A pair of members is compared in the methods that have both. The methods disagree on it if two put it in opposite orders, each by more than any stated margin, and it's otherwise too close to tell if one is within that margin. Signs are counted likewise. A percentage is null where the mean size is within the margin. Agreement between methods doesn't show that they're right.", "quantities": [{"quantity": "adsorption energy, in eV", "methods_and_checks": ["Plane-wave PAW in the DFT code. Sites and paths were searched on a learned potential that was corrected to each member's first method, and were converged in every semilocal one, while any hybrid's values are single points. An adsorption energy is from the clean slab and the free atom, and is negative where the atom binds. Against 26 measured adsorption energies of metal atoms, nearly all on metals, r²SCAN+rVV10's median error is 26% (0.53 eV; always guessing the measured median gives 15%), and it binds too strongly in 21. That misses our mark of 10%."], "members": [{"member": "TiN(111), with a full layer of F in the places of the next N", "note": "Its own record lists a doubt, and the adatom is only metastable on the surface. A rearranged structure has an adsorption energy of -1.74 eV in r²SCAN+rVV10.", "r²SCAN+rVV10": -0.944, "rev-vdW-DF2": -1.604, "RPBE": -0.753}, {"member": "TiN(111), with a full layer of NH in the places of the next N", "note": "Its own record lists a doubt, and the adatom is only metastable on the surface. Its lowest site has opened a bond of the surface's caps.", "r²SCAN+rVV10": -3.208, "rev-vdW-DF2": -3.248, "RPBE": -2.441}, {"member": "TiN(111), with a full layer of O in the places of the next N", "r²SCAN+rVV10": -2.859, "rev-vdW-DF2": -2.845, "RPBE": -2.074}, {"member": "bare TiN(111), ending in Ti", "note": "Its own record lists a doubt.", "rev-vdW-DF2": -4.767, "r²SCAN+rVV10": -4.174, "RPBE": -3.961}], "agreement": {"margin": 0.02, "all methods": {"on_each_member's_sign": {"agree": 4, "disagree": 0}, "on_each_pair's_order": {"agree": 6, "disagree": 0}}, "rev-vdW-DF2 against r²SCAN+rVV10": {"on_each_member's_sign": {"agree": 4, "disagree": 0}, "on_each_pair's_order": {"agree": 6, "disagree": 0}, "mean_difference": -0.32, "mean_absolute_difference_as_percent_of_the_mean_size": 11.7, "mean_absolute_difference_in_changes_between_members_as_percent_of_their_mean_size": 25.6}, "RPBE against r²SCAN+rVV10": {"on_each_member's_sign": {"agree": 4, "disagree": 0}, "on_each_pair's_order": {"agree": 6, "disagree": 0}, "mean_difference": 0.489, "mean_absolute_difference_as_percent_of_the_mean_size": 17.5, "mean_absolute_difference_in_changes_between_members_as_percent_of_their_mean_size": 23.3}}}, {"quantity": "barrier for hopping, in the easiest direction, in eV", "methods_and_checks": ["Plane-wave PAW in the DFT code. Sites and paths were searched on a learned potential that was corrected to each member's first method, and were converged in every semilocal one, while any hybrid's values are single points. A barrier for hopping is the highest saddle on the lowest route that was found from the adatom's lowest site to a copy of it, less that site's energy. On flat faces, mostly of metals, r²SCAN+rVV10's barriers have a median error of 26% against 87 measurements, which misses our mark of 20%. Only 9 of them weren't on metals."], "members": [{"member": "TiN(111), with a full layer of O in the places of the next N", "r²SCAN+rVV10": 0.411, "rev-vdW-DF2": 0.442, "RPBE": 0.349}, {"member": "bare TiN(111), ending in Ti", "note": "Its own record lists a doubt.", "rev-vdW-DF2": 0.16, "r²SCAN+rVV10": 0.12, "RPBE": 0.135}], "agreement": {"margin": 0.02, "all methods": {"on_each_member's_sign": {"agree": 2, "disagree": 0}, "on_each_pair's_order": {"agree": 1, "disagree": 0}}, "rev-vdW-DF2 against r²SCAN+rVV10": {"on_each_member's_sign": {"agree": 2, "disagree": 0}, "on_each_pair's_order": {"agree": 1, "disagree": 0}, "mean_difference": 0.0355, "mean_absolute_difference_as_percent_of_the_mean_size": 13.4, "mean_absolute_difference_in_changes_between_members_as_percent_of_their_mean_size": 3.1}, "RPBE against r²SCAN+rVV10": {"on_each_member's_sign": {"agree": 2, "disagree": 0}, "on_each_pair's_order": {"agree": 1, "disagree": 0}, "mean_difference": -0.0235, "mean_absolute_difference_as_percent_of_the_mean_size": 14.5, "mean_absolute_difference_in_changes_between_members_as_percent_of_their_mean_size": 26.5}}}]}